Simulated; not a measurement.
{"formula": "YScNiCu", "space_group": "F-43m", "property": "optical response and colour of a metal", "method": {"name": "r²SCAN", "program": "dft", "known_error": "In our tests on 21 metals, its reflectance near 633 nm missed the measured one by 4 percentage points in the median, but by 19 to 28 in copper, TiN and AuAl₂, and in an earlier test by 38 in VN."}, "notes": ["The spectrum is that of independent particles, without local fields or spin–orbit coupling. The free electrons' damping isn't calculated, but taken as 0.1 eV. The transitions between bands are smeared by 0.1 eV, and their lifetimes, which would smooth peaks and dips, are left out.", "A reflectance is a flat surface's at normal incidence, and the colour is that of its mirror reflection in daylight. They and ε are means over polarisations. The film is free-standing and has that mean ε, and the sunlight is AM1.5G. The sphere is far smaller than the wavelength, and a value for a range is a mean over photon energy. The dip is the lowest clear local minimum from 390 to 750 nm, and its place is only rough.", "r²SCAN puts the filled d bands of Cu too high, so any transitions from them begin too low, in a true metal by some tenths of an eV.", "The lowest plasmon is taken as the first energy at which ε₁ rises through zero with an ε₂ under 2, or under 5 if that zero is sharp. The strongest peak of energy loss can lie far higher. Over 8 eV ε₁ often grazes zero, so the plasmon can be many eV wide, and another zero could have counted. Its energy hasn't been tested against measurement."], "structure": {"cell": {"a": 6.616}, "sites": [["Y", "4a", 0, 0, 0], ["Sc", "4b", 0.5, 0.5, 0.5], ["Ni", "4c", 0.25, 0.25, 0.25], ["Cu", "4d", 0.75, 0.75, 0.75]], "relaxed_in": "r²SCAN", "starting_structure": "a calculated one from the Alexandria database"}, "values": {"unscreened_plasma_energy_of_free_electrons_eV": 5.32, "lowest_plasmon_eV": 12.67, "interband_onset_eV": null, "reflectance_percent": {"450 nm": 41, "550 nm": 46, "633 nm": 41, "650 nm": 41}, "permittivity_at_633_nm": {"ε1": 0.63, "ε2": 10}, "dip_in_reflectance": {"wavelength_nm": 650, "reflectance_percent": 41}, "interband_ε2": {"0.5 eV": 51, "0.75 eV": 22, "1 eV": 15, "1.25 eV": 8.6, "1.5 eV": 6.7, "2 eV": 10, "3 eV": 6.4, "5 eV": 6.3}, "colour_CIELAB": {"L*": 73, "a*": -6, "b*": 3, "C*": 7}, "sunlight_absorbed_by_an_opaque_piece_percent": 40, "daylight_through_a_10_nm_film_percent": 37, "absorption_of_a_small_sphere_in_water_um2_per_um3": {"400 to 700 nm": 26, "700 to 1350 nm": 10}, "mean_interband_ε2_from_800_to_2500_nm": 17}, "ground_state": {"method": "r²SCAN", "program": "dft", "energy_above_hull_meV_per_atom": 70, "magnetic_order": "none"}, "notes_on_the_results": {"notes": ["The mean ε₁ first rises through zero at 1.89 eV, but with an ε₂ of 9.1 that is too damped to count as a plasmon. The lowest zero that is sharp, or has little loss, is the plasmon at 12.67 eV.", "Up to 8 eV, the mean ε₂ of the transitions between bands has local peaks of 12 at 2.2 eV, 12 at 4.2 eV and 10 at 5.6 eV. It is already over 1 at 0.3 eV, the lowest energy that is looked at, so no onset is given. A clear window, in which it stays under 1 just above the plasmon, is looked for only where the plasmon lies under 5 eV.", "Between 0.5 and 5 eV, a small sphere of it in water absorbs with its most prominent peak at 3.02 eV, where its cross-section for each volume is 40 μm² per μm³ and ε is −0.13 + 6.3i. By 5 eV that cross-section has risen further, to 64. The sphere's plasmon needs ε₁ near −3.5 and a small ε₂."]}, "run_times": {"this_property": ["r²SCAN single point with independent-particle optics (4 atoms, 9×9×9 k-mesh, 68 bands, k·p interpolation between the k-points): 45 s on 4 vCPUs (Intel Xeon)."]}}